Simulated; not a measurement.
{"property": "capture of carriers at a defect's level", "host": "4H-SiC", "formula": "SiC", "space_group": "P6_3mc", "defect": "N on a site of C next to P on a site of C", "symbol": "N_C–P_C", "level": "(+2/+1)", "lies_on": "the hexagonal site of C and the hexagonal site of C", "series": ["Capture at the levels of N_C–P_C in 4H-SiC", "Capture at the (+2/+1) level of N_C in 4H-SiC, alone and with a neighbouring defect", "Capture at the (+2/+1) level of P_C in 4H-SiC, alone and with a neighbouring defect"], "method": "Every value is calculated by DFT, and not measured, in our plane-wave PAW DFT code. Each is under its method's name: the screened hybrid HSE06; DD-r²SCAN, which is r²SCAN with a share of 1/ε∞ = 0.151 of unscreened exact exchange; the middle-range hybrid HISS; or plain r²SCAN, whose gap is too narrow. The cell has 160 sites, on r²SCAN's lattice, with a shifted 2×2×2 k-mesh and smooth cutoffs centred on 480 eV (HSE06 and HISS) and 510 eV (DD-r²SCAN and r²SCAN). Each charge's start came from a search of many sites, shapes and spins in r²SCAN and HSE06, on an earlier build. HSE06 relaxed those starts. To find two states that a downhill path joins, one charge's structure is then given the other charge and relaxed. Each method relaxed both states at those spins, and followed each along the line through the minima, with closed shells kept unpolarised. Lower electronic states were searched for at both minima's structures, and not at the other points. The points take a looser SCF tolerance than the default, which moved a test's energy by under 0.2 meV. Where the carrier leaves its orbital on the defect, the difference of the two curves is extended as a straight line. Levels have Kumagai and Oba's correction (Phys. Rev. B 89, 195205), and count from that method's own band edges. The ions beyond the cell are added, as a second vibration that a point charge displaces, to the relaxation energies, Huang–Rhys factors, light, barriers and cross-sections. Cross-sections follow Alkauskas, Yan and Van de Walle (Phys. Rev. B 90, 075202), on each method's anharmonic curves. All take HSE06's electron–phonon coupling with the bands within 26 meV of the edge, uncorrected for the cell's charge, and a point charge's Sommerfeld factor at HSE06's harmonic mean mass. That analysis is by our own code. There is no spin–orbit coupling, dispersion term, vibrational entropy or narrowing of the gap by vibrations.", "lab_check": {"result": "This kind missed most of the marks that were set before it was compared with measurements. Only its levels passed. The figures are HSE06's, mostly for Si, Ge and GaN, and no gate oxide or silicon nitride was checked.", "levels": "Passed in HSE06 and DD-r²SCAN, and missed in the other two. 55 of 57 were found, and missed by 0.13 eV on average (10% of the gap), and by up to 0.67. DD-r²SCAN's missed by 0.13, HISS's by 0.18 and r²SCAN's by 0.28. Differences within a host missed by 0.14 eV, which is 90% of their mean size, though those over 0.2 eV had the right sign in 93% of pairs. The only three in oxides (Ga₂O₃ and ZnO) were all about 0.4 eV too shallow (34 to 71% of their depth). HSE06's gaps of GaN and AlN are 8% too narrow, and the other hybrids' 5 to 16% too wide. Oxides' gaps may be further off.", "relaxation_energies": "Missed. 20 were too large by 0.17 eV on average (53% of the measured mean), as an offset and not a factor, and the other hybrids' were larger still. In GaN about 0.07 eV of that comes from how the measured ones are defined. Changes within a host were good to 28%, and those over 0.1 eV had the right sign in 96% of pairs. Ten phonon energies were 37% too low, largely as they leave out the ions beyond the cell.", "light": "Missed. All 16 energies were too low, by 0.45 eV on average (17%; DD-r²SCAN's missed by 12% and HISS's by 11%) and by up to 1.3 in ZnO, though changes over 0.2 eV within a host all had the right sign. Ten widths in GaN were within 11% on average, but their order was unreliable.", "cross_sections": "Missed badly. 30 of 44 got a value. The 16 that release under three times their relaxation energy were off by a median factor of 10, and by up to 10⁵. The other 14 were off by a median factor of about 6,000, and by up to 10¹⁰ or more, nearly all too low, as were all 7 at attractive centres.", "barriers": "Missed. The cross-sections' own had a value for only 11, which missed by 0.02 eV on average, or as much as their size. Of the 16 classical barriers on the curves, 8 were under 0.1 eV, and the rest were 0.12 to 2.3 eV. So a high barrier or a small cross-section here doesn't show that the real capture is slow."}, "known_error": "A random sample, of 69 levels of 25 defects, was repeated in HSE06 in a cell about twice as large, at one k-point. In gaps over 2 eV the levels moved by 0.3% of the gap on average, the relaxation energies by 1.5% of their mean and the barriers by 5% of theirs. In narrower gaps those were 1.3%, 7% and 27%, the last mostly in a few cases. Cross-sections typically moved under twofold, but at worst by over 10⁵ (in Ge). By the later, fuller set of those repeats, about one in nine distances between the minima, and one in seven Huang–Rhys factors, moved by 10% or more. Searching 26 crossings in all coordinates changed their barriers by about 20% of their mean, and lowered 5 by over 0.1 eV. In a small cell, VASP's HSE06 repeated 172 sums of the two relaxation energies to 0.3% of their mean in the wider gaps, and to 0.5% in the narrower. In one more it ended in another electronic state, and was 55% higher. A barrier that rests on an extended curve is rough. Searching 61 defects again, with three times the random moves, found a lower state at 7 of their 183 stable charges (4%).", "definitions": "Q is the mass-weighted distance along the straight line from the higher charge's minimum (x = 0) to the lower's (x = 1). A charge's relaxation energy is its energy at the other's structure above its own minimum. Its phonon energy is from the cell's curvature along Q about that minimum, and its Huang–Rhys factor counts the phonons in its relaxation. A barrier on the curves is the least classical energy at which the two states meet, with the carrier at its band's edge. Tunnelling or a crossing off the line can make a real activation energy far lower, and a repulsive centre's field adds to it. Marcus's is (released − λ)²/4λ, for the mean relaxation energy λ, where the two are within twofold. A capture is inverted if it releases more than the final charge's relaxation energy. Light's energies are vertical ones, between the level and that band's edge. They're given where they lie in the gap and both charges keep the carrier on the defect, and don't show that it glows. A width is at half height, for a Gaussian. It takes one vibration along the line for all those in the cell, and so is narrower than they would give wherever soft and stiff ones both take part. A cross-section is for direct capture by many phonons alone, into one final structure, and is the coefficient over √(3kT/m), with the density-of-states mass. It leaves out capture through excited or hydrogen-like states, other vibrations, Auger capture and light, so a real one can be far larger. The carrier is taken to be in its band, though many oxides trap holes by themselves. A host's atom between the sites, with an empty site beside it, has sometimes just swung aside by about 1 Å, with its bonds whole. A small v is a vacancy.", "notes_with_values_in_HSE06_unless_they_name_another_method": ["Some of these results are doubtful; see the notes after them."], "band_gap_eV": {"HSE06": 3.14, "DD-r²SCAN": 3.5, "HISS": 3.68, "r²SCAN": 2.61}, "level_above_valence_band_eV": {"HSE06": 2.64, "DD-r²SCAN": 2.73, "HISS": 3.05, "r²SCAN": 2.14}, "distance_between_the_minima_u½Å": {"HSE06": 1.38, "DD-r²SCAN": 1.45, "HISS": 1.45, "r²SCAN": 1.37}, "longest_move_of_an_atom_Å": {"HSE06": 0.18, "DD-r²SCAN": 0.19, "HISS": 0.19, "r²SCAN": 0.18}, "part_of_each_relaxation_energy_from_ions_beyond_the_cell_eV": 0.09, "states": [{"charge": 2, "net_spin_μB": 0, "structure_in_HSE06": "One P lies on a 4-fold site of C, with 4 Si at 2.14 to 2.16 Å. One N lies on a 4-fold site of C, with 4 Si at 1.85 to 1.94 Å. Those two atoms are 3.12 Å apart.", "relaxation_energy_eV": {"HSE06": 0.72, "DD-r²SCAN": 0.83, "HISS": 0.87, "r²SCAN": 0.71}, "phonon_energy_meV": {"HSE06": 53, "DD-r²SCAN": 55, "HISS": 56, "r²SCAN": 54}, "Huang_Rhys_factor": {"HSE06": 13.0, "DD-r²SCAN": 14.0, "HISS": 15.0, "r²SCAN": 12.0}}, {"charge": 1, "net_spin_μB": 1, "structure_in_HSE06": "One P lies on a 4-fold site of C, with 4 Si at 2.15 to 2.21 Å. One N lies on a 4-fold site of C, with 4 Si at 1.88 to 1.90 Å. Those two atoms are 3.05 Å apart.", "relaxation_is_a_rough_one_from_an_extended_curve_in": "HSE06, DD-r²SCAN, HISS and r²SCAN", "relaxation_energy_eV": {"HSE06": 0.45, "DD-r²SCAN": 0.5, "HISS": 0.47, "r²SCAN": 0.46}, "phonon_energy_meV": {"HSE06": 43, "DD-r²SCAN": 48, "HISS": 49, "r²SCAN": 43}, "Huang_Rhys_factor": {"HSE06": 9.2, "DD-r²SCAN": 9.4, "HISS": 8.5, "r²SCAN": 9.5}}], "electron_capture": {"reaction": "N_C–P_C(+2) + e⁻ → N_C–P_C(+1)", "centre": "attractive", "energy_released_eV": {"HSE06": 0.5, "DD-r²SCAN": 0.77, "HISS": 0.63, "r²SCAN": 0.46}, "barrier_rests_on_an_extended_curve_in": "HSE06, DD-r²SCAN, HISS and r²SCAN", "barrier_on_the_curves_eV": {"HSE06": 0.0, "DD-r²SCAN": 0.05, "HISS": 0.02, "r²SCAN": 0.0}, "Marcus's_barrier_eV": {"HSE06": 0.0, "DD-r²SCAN": 0.0, "HISS": 0.0, "r²SCAN": 0.01}, "absorbed_light_that_frees_the_carrier_eV": {"HSE06": 1.22, "DD-r²SCAN": 1.61, "HISS": 1.5, "r²SCAN": 1.18}, "doubts_on_the_cross_section": "A value over 1.2e-13 cm² passes what s-wave scattering allows at 300 K, so it only shows that the capture is very fast.", "direct_multiphonon_cross_section_at_300_K_cm²": {"HSE06": 9e-13, "DD-r²SCAN": 4e-13, "HISS": 7.3e-13, "r²SCAN": 8.8e-13}, "its_range_among_the_hybrids_in_decades": 0.4, "in_HSE06": {"coupling_eV_per_u½Å": 0.12, "coupling_taken_at": "N_C–P_C(+1)", "Sommerfeld_factor_at_300_K": 19.0, "coefficient_at_300_K_cm³_per_s": 1.8e-05, "cross_section_cm²": {"150 K": 1.9e-12, "450 K": 5.6e-13}, "its_activation_energy_near_300_K_eV": -0.03}}, "hole_capture": {"reaction": "N_C–P_C(+1) + h⁺ → N_C–P_C(+2)", "centre": "repulsive", "energy_released_eV": {"HSE06": 2.64, "DD-r²SCAN": 2.73, "HISS": 3.05, "r²SCAN": 2.14}, "Marcus's_barrier_eV": {"HSE06": 1.81, "DD-r²SCAN": 1.59, "HISS": 2.13, "r²SCAN": 1.03}, "emitted_light_eV": {"HSE06": 1.92, "DD-r²SCAN": 1.9, "HISS": 2.18, "r²SCAN": 1.43}, "its_width_at_0_K_eV": {"HSE06": 0.53, "DD-r²SCAN": 0.55, "HISS": 0.57, "r²SCAN": 0.52}, "doubts_on_the_cross_section": "In HSE06 the capture releases over three times its relaxation energy, where one vibration gives far too little, and other routes usually take over.", "direct_multiphonon_cross_section_at_300_K_cm²": {"HSE06": "under 1e-24", "DD-r²SCAN": "under 1e-24", "HISS": "under 1e-24", "r²SCAN": 5.5e-23}, "in_HSE06": {"coupling_eV_per_u½Å": 0.044, "coupling_taken_at": "N_C–P_C(+1)", "Sommerfeld_factor_at_300_K": 0.0028}}, "agreement_between_methods": {"the_level_lies": {"in the gap's upper half": "HSE06, DD-r²SCAN, HISS and r²SCAN"}, "the_lower_barrier_on_the_curves_is": {"the electron's": "HSE06, DD-r²SCAN, HISS and r²SCAN"}, "the_electron's_capture_is": {"inverted": "HSE06, DD-r²SCAN and HISS", "not inverted": "r²SCAN"}, "the_hole's_capture_is": {"inverted": "HSE06, DD-r²SCAN, HISS and r²SCAN"}, "range_of_λ_among_the_hybrids_as_percent_of_its_mean": 13}, "atoms_in_HSE06": {"orbital_that_takes_the_carrier": "By Löwdin's projections at x = 0.5 and one k-point, which can make like atoms differ, it has 17% on Si1 (mostly p) and 6% on Si2 (mostly p), and 16% on the half of the atoms that is furthest from the defect.", "bonds_and_near_distances_that_change_most_Å_from_+2_to_+1": ["Si1–P1 2.137 → 2.211", "Si4–N1 1.939 → 1.891", "Si3–N1 1.926 → 1.880", "Si2–C1 1.847 → 1.890", "Si1–N1 1.850 → 1.883", "Si8–C3 1.913 → 1.882"], "columns": "atom | place at x = 0, in Å from the defect's middle | move to x = 1, in Å | moments at x = 0 and 1, in μB | Bader charges likewise", "nearest_atoms": ["P1 | -1.56 0.01 -0.01 | 0.09 -0.05 0.04 | 0.00 0.01 | -2.10 -2.08", "N1 | 1.56 -0.01 0.01 | 0.02 0.06 -0.05 | 0.00 0.06 | -2.37 -2.41", "Si1 | 0.17 -1.01 0.71 | 0.15 -0.08 0.06 | 0.00 0.20 | 2.85 2.52", "Si2 | 3.11 -0.91 0.64 | -0.07 -0.02 0.02 | 0.00 0.09 | 2.90 2.84", "Si3 | 1.52 1.81 0.64 | 0.00 0.00 -0.02 | 0.00 0.01 | 2.89 2.90", "Si4 | 1.52 0.00 -1.93 | 0.00 0.02 0.00 | 0.00 0.01 | 2.88 2.90", "Si5 | -1.58 2.03 0.72 | 0.01 -0.03 -0.01 | 0.00 0.01 | 2.82 2.81", "Si6 | -1.58 0.01 -2.17 | 0.01 0.00 0.04 | 0.00 0.00 | 2.81 2.80", "Si7 | -3.32 -1.01 0.72 | 0.03 0.01 -0.01 | 0.00 0.00 | 2.81 2.81", "C1 | 4.58 0.00 0.00 | -0.03 -0.01 0.01 | 0.00 0.01 | -2.86 -2.85", "C2 | 0.01 -2.69 -0.01 | -0.03 -0.04 -0.02 | 0.00 0.04 | -2.85 -2.88", "C3 | 0.01 -0.89 2.55 | -0.03 0.01 0.04 | 0.00 0.04 | -2.85 -2.89", "Si8 | -1.57 -1.79 3.15 | -0.01 0.01 0.01 | 0.00 0.02 | 2.85 2.86"]}, "curves_in_HSE06": {"columns": "x | Q in u½Å | the cell's energy in eV above its own minimum, of N_C–P_C(+2) | of N_C–P_C(+1). Brackets mark a point that the curve leaves out, as one charge's electrons are changing their state there or before it, and a dash one that wasn't obtained.", "points": ["-2.00 | -2.75 | 2.598 | (2.746)", "-1.47 | -2.02 | 1.400 | (1.568)", "-0.96 | -1.33 | 0.601 | (0.785)", "-0.47 | -0.65 | 0.142 | (0.333)", "0.00 | 0.00 | 0.000 | (0.173)", "0.25 | 0.34 | 0.040 | (0.140)", "0.50 | 0.69 | 0.159 | 0.078", "0.75 | 1.03 | 0.356 | 0.023", "1.00 | 1.38 | 0.628 | 0.000", "1.64 | 2.26 | 1.650 | 0.204", "2.08 | 2.86 | 2.588 | 0.619", "2.58 | 3.55 | 3.871 | 1.406", "3.10 | 4.28 | (5.414) | 2.597"]}, "host_crystal": {"primitive_cell_Å": ["3.0779 0.0000 0.0000", "-1.5390 2.6655 0.0000", "0.0000 0.0000 10.0772"], "supercell_matrix": [[0, 4, 0], [2, -1, -1], [-5, -2, 0]], "nearest_image_Å": 12.3, "means_over_directions_in_r²SCAN": {"optical_permittivity": 6.64, "static_permittivity": 10.0, "mean_longitudinal_optical_phonon_meV": 121}, "masses_of_one_band_and_valley_in_HSE06": {"electron": {"density_of_states": 0.35, "harmonic_mean": 0.34}, "hole": {"density_of_states": 1.6, "harmonic_mean": 0.68}}}, "notes_on_the_results": {"notes_with_values_in_HSE06_unless_they_name_another_method": ["This N_C–P_C(+2) lies 0.04 eV above the lowest that was found at that charge, which lies on the hexagonal site of C and the quasi-cubic site of C. The level between the two charges' lowest states, which needs a change of site, is at 2.68 eV from the valence band's edge.", "In the search for starts this pair at +2 lay above its separated parts at every Fermi level, so there it isn't bound, and would last only while they can't move."]}, "run_times": ["HSE06 relaxation and search for lower electronic states in our DFT code, 3 runs (160 atoms): 22 to 33 s each on one H100.", "HSE06 in our DFT code: both charges' relaxations, the points of both curves, and the searches for lower electronic states (160 atoms): 203 s on one H100.", "HSE06 relaxation of the perfect supercell, and band edges in the primitive cell, in our DFT code (160 atoms): 14 s on one H200.", "HSE06 electron–phonon couplings with the band edges in our DFT code (160 atoms): 89 s on one H100.", "DD-r²SCAN in our DFT code: both charges' relaxations, the points of both curves, and the searches for lower electronic states (160 atoms): 257 s on one H100.", "DD-r²SCAN relaxation of the perfect supercell, and band edges in the primitive cell, in our DFT code (160 atoms): 15 s on one H200.", "HISS in our DFT code: both charges' relaxations, the points of both curves, and the searches for lower electronic states (160 atoms): 274 s on one H100.", "HISS relaxation of the perfect supercell, and band edges in the primitive cell, in our DFT code (160 atoms): 38 s on one H200.", "r²SCAN in our DFT code: both charges' relaxations, the points of both curves, and the searches for lower electronic states (160 atoms): 1,321 s on 32 vCPUs (Intel Xeon 6975P-C).", "r²SCAN relaxation of the perfect supercell, and band edges in the primitive cell, in our DFT code (160 atoms): 17 s on 32 vCPUs (AMD EPYC)."]}